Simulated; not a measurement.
{"formula": "Ba2CoSbO6", "space_group": "C2/m", "property": "magnetic ground state among collinear orders", "method": {"name": "r²SCAN+U (U = 2.3 eV on Co)", "program": "dft", "known_error": "On oxides and halides with a U in our tests, it told rightly whether a magnet has a net moment or is an antiferromagnet in 158 of 184, missed measured ordered moments by 0.3 μB on average, and gave an order to 10 of 11 that really have none. Its competing phases and elements may have used any of our builds. Put on one zero, their energies agreed within 0.13 meV per atom in nine of ten, but about one magnetic run in fifty ended in another state."}, "notes": ["The moments are spins alone, and a site's is that within a sphere whose radius is about 0.4 of its atom's shortest bond.", "A label such as Co1 counts that element's sites, in the structure's order.", "The values with spin–orbit coupling rest on a further run, with no atom moved and the spins started along c. All the others leave it out.", "In our tests on oxides, the gap in r²SCAN with a U missed measured ones by 0.5 eV on average, and was about as often too wide as too narrow."], "caution": "Some of these results are doubtful; see the notes after them.", "values": {"magnetic_order": "antiferromagnetic", "kind_of_order_is_decided_in_this_method": true, "net_moment_μB_per_formula_unit": 0.0, "site_moments_μB": {"Co1": [2.99, -2.99], "O1": [0.15, -0.15], "O3": [0.05, -0.05]}, "with_spin_orbit": {"sizes_of_spin_moments_μB": {"Co": {"from": 0.0, "to": 2.99}, "O": {"from": 0.01, "to": 0.15}}}, "without_it_on_the_same_k_points": {"sizes_of_spin_moments_μB": {"Co": {"from": 0.0, "to": 2.99}, "O": {"from": 0.01, "to": 0.15}}}, "list_of_orders": [{"order": "the ground state's order (spins opposed in all of the Co1–Co1 pairs at 5.76 Å and all at 10.10 Å)", "energy_meV_per_magnetic_atom": -23}, {"order": "spins opposed in all of the Co1–Co1 pairs at 5.76 Å and none at 10.10 Å", "energy_meV_per_magnetic_atom": -23}, {"order": "spins opposed in half of the Co1–Co1 pairs at 5.76 Å and half at 10.10 Å", "energy_meV_per_magnetic_atom": -20}, {"order": "parallel spins", "energy_meV_per_magnetic_atom": 0}]}, "structure": {"cell": {"a": 9.926, "b": 5.833, "c": 10.168, "beta": 110.03}, "sites": [["Ba", "4i", 0.1295, 0, 0.396], ["Ba", "4i", 0.2921, 0, 0.8597], ["Co", "2a", 0, 0, 0], ["Co", "2d", 0, 0.5, 0.5], ["Sb", "4i", 0.4038, 0, 0.2288], ["O", "4i", 0.1916, 0, 0.1287], ["O", "4i", 0.3956, 0, 0.6302], ["O", "8j", 0.0584, 0.2552, 0.8845], ["O", "8j", 0.1207, 0.278, 0.6285]], "relaxed_in": "r²SCAN+U (U = 2.3 eV on Co)", "starting_structure": "a guess, made by putting other elements into another crystal's structure, and relaxing or resizing it with learned potentials"}, "ground_state": {"method": "r²SCAN+U", "program": "dft", "energy_above_hull_meV_per_atom": 0}, "notes_on_the_results": {"notes": ["By their coarse meshes of k-points, the list's energies can be several meV off.", "Spins are opposed in all of the Co1–Co1 pairs at 5.76 Å and in none at 5.83 Å. The spins form alternating (100) layers, 4.7 Å apart.", "This is the lowest state found from 11 collinear starts. The list's distances and energies, per magnetic atom, are from rougher runs with fewer k-points, on the structure relaxed from parallel spins. With the two compared states relaxed and with the full k-points, this state lies 23 meV per magnetic atom below parallel spins. The list leaves out further states. The atoms that count as magnetic here are half of the Co.", "The electrons with a U may settle in several states, and this is the lowest that a search found in this cell.", "In r²SCAN+U, a start with 1 of a cell's 2 Co atoms switched from high to low spin, beside the 1 that is at low spin in the ground state too, relaxes to about 500 meV per switched Co above the ground state.", "In r²SCAN+U, the closest state found with a higher spin on some of its Co lies 727 meV per such Co above the ground state. The balance between spin states depends strongly on the U, so the real crystal may be in another.", "Its competing phases had fewer starts in their searches, so one with Co may have a lower state too, which would raise the energy above the hull."]}}